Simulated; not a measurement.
{"formula": "WSe2", "space_group": "P6_3/mmc", "property": "the electronic and static permittivities, Born charges and optical vibrations at Γ", "method": {"name": "a repeat of the dielectric response, starting from the crystal as relaxed in r²SCAN+rVV10", "program": "VASP 6.6.1", "the_first_calculation_was_run_in": "r²SCAN+rVV10", "as_run": ["The repeat took the electronic permittivity from our DFT code, so it doesn't test that."], "by_quantity": ["static permittivity: r²SCAN+rVV10; with our DFT code's ε∞"], "the_first_calculation_in_general": "Perturbation theory gives the electronic permittivity and, except in most magnets, the Born charges. Where it can't take the ground state's functional, another stands in. Harmonic vibrations give the ions' part. Against measurements, r²SCAN's electronic permittivity was typically 5% off (HSE06's 2%), at worst 31% high or 66% low, and the top frequency 3%. Across 120 crystals, r²SCAN's static permittivity was typically 4% off below 20, and 21% above. Our DFT code gives the electrons' response and force constants. A repeat uses VASP. Our own scripts take slopes where runs give only forces or Berry phases, impose symmetry and sum rules, find the modes, and apply Gonze and Lee's formulas."}, "notes": ["The repeat took the electronic permittivity from our DFT code, so it doesn't test that."], "structure": {"cell": {"a": 3.3, "c": 13.149}, "sites": [["W", "2c", "1/3", "2/3", 0.25], ["Se", "4f", "1/3", "2/3", 0.6233]], "relaxed_in": "r²SCAN+rVV10", "starting_structure": "a measured one from the Crystallography Open Database"}, "values": {"static_permittivity": "11.8 (with our DFT code's ε∞)", "lowest_optical_vibration_at_Γ_in_cm⁻¹": 22, "highest_vibration_at_Γ_without_the_longitudinal_shift_in_cm⁻¹": 311, "highest_vibration_at_Γ_with_the_longitudinal_shift_in_cm⁻¹": 311}, "notes_on_the_results": {"notes": ["The electronic permittivity wasn't repeated. The second code's response to finite fields didn't converge.", "VASP calculated the Born charges from Berry phases, and the vibrations at Γ from displacements, in r²SCAN+rVV10, for the crystal as our DFT code relaxed it.", "Born charges in e, as means over directions: W −0.90 (principal values −1.06, −1.06 and −0.58), Se +0.45.", "Optical vibrations at Γ, without the longitudinal shift, in cm⁻¹: 22 (×2), 37, 175 (×2), 176 (×2), 248 (×2), 248* (×2), 252, 255, 309*, 311. Those marked * are infrared-active. The lowest one's kinetic energy is 54% W and 46% Se, and the highest one's 55% Se and 45% W. With our DFT code's electronic permittivity, the highest frequency with the field of a long polar wave is 311 cm⁻¹.", "With our DFT code's electronic part, whose mean is 11.71, VASP's charges and vibrations give a static permittivity of 14.6 in the plane of a and b and 6.36 along c, with a mean of 11.8. The polar vibrations' mean frequency, weighted by what each adds and taken over inverse squares, is 252 cm⁻¹."]}, "run_times": {"this_calculation": ["VASP, r²SCAN+rVV10 finite-field permittivity and Born charges with their ground state, with its SCF unconverged (6 atoms, 300 k-points): 7.7 h on 16 vCPUs (Intel Xeon).", "VASP, r²SCAN+rVV10 single point with Berry-phase polarisation, 5 runs (6 atoms, 243 k-points): 56 s to 2.2 min each on 16 vCPUs, summing to 7.5 min.", "VASP, r²SCAN+rVV10 forces in one displaced cell for Γ phonons, 4 runs (6 atoms, 128 k-points): 56 s to 2.1 min each on 16 vCPUs, summing to 5.8 min.", "Together these used 127 vCPU-hours."]}}